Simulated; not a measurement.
{"formula": "LiCo5F12", "space_group": "Cmmm", "property": "magnetic ground state among collinear orders", "method": {"name": "r²SCAN+U (U = 2.3 eV on Co)", "program": "dft", "known_error": "On oxides and halides with a U in our tests, it told rightly whether a magnet has a net moment or is an antiferromagnet in 158 of 184, missed measured ordered moments by 0.3 μB on average, and gave an order to 10 of 11 that really have none. Its competing phases and elements may have used any of our builds. Put on one zero, their energies agreed within 0.13 meV per atom in nine of ten, but about one magnetic run in fifty ended in another state."}, "notes": ["The moments are spins alone, and a site's is that within a sphere whose radius is about 0.4 of its atom's shortest bond.", "A label such as Co1 counts that element's sites, in the structure's order."], "caution": "Some of these results are doubtful; see the notes after them.", "values": {"magnetic_order": "ferrimagnetic", "kind_of_order_is_decided_in_this_method": true, "net_moment_μB_per_formula_unit": 4.0, "magnetisation_T": 0.23, "site_moments_μB": {"Co1": 2.63, "Co2": -2.62, "Co3": 2.9, "F2": 0.13, "F3": 0.04, "F4": 0.05}, "spin_polarisation_at_fermi_level_percent": -100, "whole_band_gap_of_the_insulating_spin_eV": 3.95, "list_of_orders": [{"order": "the ground state's order (spins opposed in none of the Co3–Co3 pairs at 3.04 Å, none of the Co1–Co3 pairs at 3.20 Å, none of the Co2–Co2 pairs at 3.26 Å, all of the Co2–Co3 pairs at 3.62 Å and all at 3.66 Å)", "energy_meV_per_magnetic_atom": -16.1}, {"order": "spins opposed in none of the Co3–Co3 pairs at 3.04 Å, all of the Co1–Co3 pairs at 3.20 Å, none of the Co2–Co2 pairs at 3.26 Å, all of the Co2–Co3 pairs at 3.62 Å and all at 3.66 Å", "energy_meV_per_magnetic_atom": -11.6}, {"order": "spins opposed in none of the Co3–Co3 pairs at 3.04 Å, all of the Co1–Co3 pairs at 3.20 Å, none of the Co2–Co2 pairs at 3.26 Å, all of the Co2–Co3 pairs at 3.62 Å and none at 3.66 Å", "energy_meV_per_magnetic_atom": -10.9}, {"order": "spins opposed in all of the Co3–Co3 pairs at 3.04 Å, none of the Co1–Co3 pairs at 3.20 Å, none of the Co2–Co2 pairs at 3.26 Å, all of the Co2–Co3 pairs at 3.62 Å and all at 3.66 Å", "energy_meV_per_magnetic_atom": -6.9}, {"order": "parallel spins", "energy_meV_per_magnetic_atom": 0}]}, "structure": {"cell": {"a": 6.512, "b": 6.609, "c": 9.425}, "sites": [["Li", "2a", 0, 0, 0], ["Co", "2c", 0.5, 0, 0.5], ["Co", "4k", 0, 0, 0.3276], ["Co", "4l", 0, 0.5, 0.1613], ["F", "4h", 0.1944, 0, 0.5], ["F", "4i", 0, 0.3084, 0], ["F", "8n", 0, 0.3063, 0.3291], ["F", "8o", 0.2043, 0, 0.166]], "relaxed_in": "r²SCAN+U (U = 2.3 eV on Co)", "starting_structure": "a guess, made by putting other elements into another crystal's structure, and relaxing or resizing it with learned potentials"}, "ground_state": {"method": "r²SCAN+U", "program": "dft", "energy_above_hull_meV_per_atom": 12}, "notes_on_the_results": {"notes": ["By their coarse meshes of k-points, the list's energies can be several meV off.", "The polarisation is averaged over about 0.1 eV, and is negative since it favours the minority spin.", "Spins are parallel out to 3.25 Å, and opposed in all of the Co2–Co3 pairs at 3.61 Å and in all of the Co1–Co2 pairs at 3.64 Å.", "This is the lowest state found from 31 collinear starts. The list's distances and energies, per Co, are from rougher runs with fewer k-points, on the structure relaxed from parallel spins. With the two compared states relaxed and with the full k-points, this state lies 16.5 meV per Co below parallel spins. The list leaves out further states, from −10.7 up.", "The electrons with a U may settle in several states, and this is the lowest that a search found in this cell.", "The ground state's Fermi level lies about 0.2 eV below a gap of about 2.1 eV, with 1 hole between them for every 18 atoms. It is a half-metal, with its gap in the majority spin.", "The crystal comes out as a metal with its U, which suits insulators: a U favours moments, and an order of charges or orbitals that would open a gap can be missed."]}}